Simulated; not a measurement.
{"formula": "BiScS3", "space_group": "R3c", "property": "Seebeck coefficient against doping and temperature", "of": {"carriers": "electrons"}, "method": {"name": "Boltzmann equation at a constant relaxation time, on HSE06's bands with spin–orbit coupling, as our own script fitted them to its levels and r²SCAN's", "program": "The DFT code and BoltzTraP2 26.3.1", "known_error": "In our only tests with gaps over 1 eV in r²SCAN, on three oxides and TiCoSb, whose gaps reach 2.2 eV, it fell short of all 14 measured coefficients, typically by a third."}, "notes": ["BoltzTraP2 interpolated the bands from 198 k-points that symmetry leaves distinct, and misses further points near the edges by about 2 meV.", "Each mass is that of one parabolic band with as many electrons and the same conductivity or Seebeck coefficient.", "The values without an axis are for grains of all orientations side by side.", "While one sign of carrier conducts, the coefficient depends on how the relaxation time changes with energy, and not on its length. The second set of values has scattering in proportion to the density of states, which in doped crystals missed measurements by more, nearly always falling short, and sometimes had the wrong sign.", "Doping only moves the Fermi level in the static crystal's bands, which is crude at 10²¹ per cm³. Phonon drag and polarons are left out, and whether the crystal can be so doped or so heated isn't calculated.", "The remaining notes are on the crystal's structure and ground state.", "Without spin–orbit coupling, the gap in r²SCAN of a compound of Pb, Bi or Po can be far wider than the real one, as it is in PbTe and Bi₂Te₃.", "With spin–orbit coupling a gap in r²SCAN is usually too narrow, so it needn't be nearer the real one than the gap without."], "caution": "Some of these results are doubtful; see the notes after them.", "values": {"net_doping_per_cm3": [1e+18, 1e+19, 1e+20, 1e+21], "seebeck_coefficient_microvolt_per_K": {"300 K": [-522, -325, -135, -51], "600 K": [-606, -409, -218, -75], "900 K": [-660, -462, -268, -95]}, "seebeck_coefficient_with_scattering_by_density_of_states_microvolt_per_K": {"300 K": [-500, -302, -110, -10], "600 K": [-561, -362, -166, -22], "900 K": [-604, -406, -209, -43]}, "seebeck_coefficient_by_axis_microvolt_per_K": {"a": {"300 K": [-524, -326, -138, -58], "600 K": [-614, -417, -227, -83], "900 K": [-670, -472, -278, -102]}, "c": {"300 K": [-521, -323, -133, -42], "600 K": [-599, -401, -208, -66], "900 K": [-649, -452, -257, -86]}}, "conductivity_over_relaxation_time_1e18_per_ohm_m_s": {"300 K": [0.029, 0.29, 2.7, 19], "600 K": [0.025, 0.25, 2.3, 17], "900 K": [0.021, 0.21, 2.0, 15]}, "conductivity_over_relaxation_time_by_axis_1e18_per_ohm_m_s": {"a": {"300 K": [0.02, 0.2, 1.9, 16], "600 K": [0.018, 0.18, 1.7, 14], "900 K": [0.016, 0.16, 1.5, 13]}, "c": {"300 K": [0.046, 0.45, 4.2, 25], "600 K": [0.038, 0.38, 3.6, 23], "900 K": [0.031, 0.3, 2.9, 20]}}, "undoped_seebeck_coefficient_microvolt_per_K": {"900 K": 100}, "undoped_seebeck_coefficient_with_scattering_by_density_of_states_microvolt_per_K": {"900 K": -273}, "undoped_seebeck_coefficient_by_axis_microvolt_per_K": {"a": {"900 K": 270}, "c": {"900 K": -168}}, "undoped_conductivity_over_relaxation_time_1e18_per_ohm_m_s": {"900 K": 0.0005}, "undoped_conductivity_over_relaxation_time_by_axis_1e18_per_ohm_m_s": {"a": {"900 K": 0.00046}, "c": {"900 K": 0.00058}}, "undoped_carriers_of_each_sign_per_cm3": {"900 K": 1.1e+16}, "fermi_level_above_the_conduction_band_bottom_eV": {"300 K": [-0.1, -0.04, 0.04, 0.23], "600 K": [-0.25, -0.13, 0.0, 0.21], "900 K": [-0.43, -0.25, -0.06, 0.19]}, "conductivity_mass_in_electron_masses": {"300 K": [0.98, 0.99, 1.1, 1.5], "600 K": [1.1, 1.1, 1.2, 1.6], "900 K": [1.4, 1.4, 1.4, 1.9]}, "seebeck_mass_in_electron_masses": {"300 K": [1.3, 1.2, 1.1, 1.7], "600 K": [1.2, 1.2, 1.2, 1.3], "900 K": [1.2, 1.2, 1.2, 1.1]}, "highest_power_factor_over_relaxation_time_1e10_W_per_m_K2_s": {"300 K": 5.3, "600 K": 13, "900 K": 19}, "doping_at_that_power_factor_per_cm3": {"300 K": 9e+20, "600 K": 3e+20, "900 K": 4e+20}, "seebeck_coefficient_at_that_power_factor_microvolt_per_K": {"300 K": -56, "600 K": -133, "900 K": -166}, "with_a_coefficient_of_at_least_100_microvolt_per_K": {"highest_power_factor_over_relaxation_time_1e10_W_per_m_K2_s": {"300 K": 5.1}, "doping_at_that_power_factor_per_cm3": {"300 K": 7e+19}, "seebeck_coefficient_at_that_power_factor_microvolt_per_K": {"300 K": -168}}, "gap_of_these_bands_eV": 1.61}, "structure": {"cell": {"a": 6.83, "c": 17.834}, "sites": [["Bi", "6a", 0, 0, 0], ["Sc", "6a", 0, 0, 0.1996], ["S", "18b", 0.0614, 0.3481, 0.2727]], "relaxed_in": "r²SCAN", "starting_structure": "a calculated one, made by putting other elements into a structure from the Materials Project or the Crystallography Open Database and relaxing it with the learned potential PET-OMat"}, "ground_state": {"method": "r²SCAN", "program": "dft", "energy_above_hull_meV_per_atom": 38, "magnetic_order": "none"}, "notes_on_the_results": {"notes": ["The bands are r²SCAN's, corrected by a fit to HSE06's own levels at 50 k-points. Near the edges the fit misses a point that is left out of it by about 7 meV, on average.", "The bands have a gap of 1.61 eV, against a gap of 1.23 eV in r²SCAN with spin–orbit coupling.", "Within 0.3 eV of their bottom, the conduction bands have minima at a point near k = (0.1, 0.1, 0) (one valley, in one spin–orbit branch). Here k is in the reciprocal axes of the conventional cell. Near the valence band's top the fit misses one of HSE06's own levels by 35 meV. Valleys with a barrier of under 15 meV between them count as one. Where the coupling parts the spins, a valley that is named for a point may lie beside it.", "The undoped values hang on the gap, and the coefficient above all on the assumption that electrons and holes have the same relaxation time. At 900 K the two sets disagree even in its sign, so the bands alone don't settle it. At 900 K they hold only for a perfect crystal, since a real one's defects can outnumber so few carriers. At 900 K the coefficient can be tens of μV/K off, since the sums count no state over 18 kT from the Fermi level. At 300 and 600 K the gap is too wide for the sums to give them.", "The highest power factor is sought among the dopings of 10¹⁷ to 10²¹ per cm³ that give the coefficient the carriers' own sign, and leave the Fermi level within 0.5 eV of the gap. At 300 K its coefficient is under 100 μV/K in size, so the carriers' own conduction of heat would leave a poor thermoelectric."]}, "run_times": {"this_property": ["r²SCAN+SOC single point with band energies, 4 runs (10 atoms, 50 k-points): from 7 s (bands at 14 k-points) to 50 s (bands at 116 k-points) on 16 vCPUs, summing to 89 s.", "r²SCAN+SOC single point with band energies (10 atoms, 50 k-points, bands at 4 k-points): 27 s on 4 vCPUs (Intel Xeon).", "Gaussian-process model of a hybrid's correction to the bands, 3 runs: 2 to 3 s each on 4 vCPUs (AMD EPYC), summing to 7 s.", "HSE06+SOC single point with band energies, 2 runs (10 atoms, 16 k-points, light settings): 2.5 min (bands at 20 k-points) and 5.2 min (bands at 26 k-points) on 16 vCPUs (AMD EPYC).", "BoltzTraP2, band interpolation and Boltzmann transport (10 atoms, 14 bands, 198 irreducible k-points): 7 s on 4 vCPUs (AMD EPYC).", "BoltzTraP2, band interpolation and search for valleys (10 atoms, 14 bands, 198 irreducible k-points): 3 s on 4 vCPUs (AMD EPYC).", "Together these used 2.5 vCPU-hours."]}}